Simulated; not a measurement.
{"formula": "CsRbSb2O4", "space_group": "C2", "property": "spin–orbit splittings at the band edges", "method": {"name": "r²SCAN with spin–orbit coupling", "program": "dft", "known_error": "In our tests on 11 semiconductors with no atom heavier than tellurium, r²SCAN's split-off energies were typically 5% under the measured ones (in Carrier and Wei, arXiv:cond-mat/0403409), while its gaps are usually too narrow, and its spin splittings have had only one test against measurement (Sakano et al., arXiv:1205.3005)."}, "notes": ["The bands, and so the gap, were made self-consistent with spin–orbit coupling, with no atom moved.", "Coordinates of k are in the reciprocal axes of the conventional cell.", "The remaining notes are on the crystal's structure and ground state.", "The gap in r²SCAN is typically 20 to 30% too narrow, by our tests."], "structure": {"cell": {"a": 8.04, "b": 9.664, "c": 5.583, "beta": 122.6}, "sites": [["Cs", "2a", 0, 0, 0], ["Rb", "2b", 0, 0.7106, 0.5], ["Sb", "2a", 0, 0.4322, 0], ["Sb", "2b", 0, 0.2662, 0.5], ["O", "4c", 0.1735, 0.3921, 0.4539], ["O", "4c", 0.1743, 0.3054, 0.9571]], "relaxed_in": "r²SCAN", "starting_structure": "a calculated one from the Open Quantum Materials Database"}, "values": {"r²SCAN_gap_without_the_coupling_eV": 2.73, "r²SCAN_gap_with_the_coupling_eV": 2.71, "valence_top_at": "near k = (0, 0.5, 0)", "conduction_bottom_at": "near k = (0.14, 1, 0.04)", "valence_spin_splitting_meV": 0, "conduction_spin_splitting_meV": 11}, "ground_state": {"method": "r²SCAN", "program": "dft", "energy_above_hull_meV_per_atom": 7, "magnetic_order": "none"}, "notes_on_the_results": {"notes": ["Without the coupling, neither edge is a threefold level that lies clear of the other bands, so no split-off energy is given.", "Spins at the valence edge: the band's two branches lie within 1 meV of each other. The edge is a valley away from the k-points at which time reversal makes them meet, so it has no linear coefficient.", "Spins at the conduction edge: the band's two branches lie 11 meV apart. The edge lies 0.166 Å⁻¹ from the zone-boundary point k = (0, 1, 0), where time reversal makes them meet, and 30 meV lower than the band there. That is more than the splitting, so the edge has been moved by something else, and no linear coefficient describes it. Close to that point the band's branches part by 2αk, with α of 0.05 eV Å roughly along [2 0 3] and next to nothing across it, which doesn't count as the edge's."]}, "run_times": {"this_property": ["r²SCAN+SOC single point with band energies (8 atoms, 48 k-points, with a search for the band edges over many further k-points): 25 s on 16 vCPUs (Intel Xeon)."]}}